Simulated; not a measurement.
{"material": "amorphous C₆₂H₂₁Si₁₇ at 2.788 g/cm³", "nominal_atomic_percent": {"C": 62.0, "H": 21.0, "Si": 17.0}, "how_its_cells_were_made": "Learned potentials (NEPs) cooled 6 melts of about 115 atoms (starting temperature 4000 K) at 8.8 to 35 K/ps, at the stated density. Of several coolings of each, the amorphous one of lowest energy was annealed by the learned potential PET-MAD. The amorphous ones were 5 from NEP89. VASP, in r²SCAN+rVV10 without spin, then relaxed each glass's atoms at 0 K. Springs hindered gas molecules from forming while it was hot. The density is an input. So fast a quench leaves far more dangling bonds than a real film has, and the composition may really crystallise or unmix.", "remarks": ["Some of these results are doubtful; see the notes after them."], "cells": 5, "density": {"method": "It's an input.", "g_per_cm3": 2.79}, "pressure": {"method": "The static pressure at that density, in r²SCAN+rVV10 by our DFT code.", "known_error": "It was within 1.5 GPa of VASP's in 19 films. It depends on the quench, and isn't a prediction of a deposited film's stress.", "caution": "Some of these results are doubtful; see the notes after them.", "gpa": 15.2, "notes_on_the_results": {"caution": ["At this density the quenched network is strongly compressed, so the values below aren't those of a film that is free of stress."]}}, "thermal_conductivity": {"method": "Calculated by the harmonic theory of Allen and Feldman, in r²SCAN+rVV10 without spin, by our plane-wave PAW DFT code. That relaxed each cell's atoms again at its volume, to 0.003 eV/Å, and found its force constants by perturbation theory, at 500 eV and the k-point (¼, ¼, ¼). They were interpolated to 4×4×4 wavevectors, with the long-ranged forces of the Born charges. Those forces are left out in cells 1, 2, 3 and 4, where the filled and empty levels at that k-point, which may be a defect's, lie within 0.5 eV, and the levels there are smeared by 0.05 eV. A mode's diffusivity sums its couplings to the others by the heat flux, and we gave that sum's delta function a Gaussian's standard deviation of 2.3 to 2.5 meV, which is four spacings of the lower half of the modes. The modes have Bose–Einstein statistics, and the structure is frozen at every temperature. Anharmonicity, the long free paths of sound waves, any electrons' heat and a film's interfaces are left out.", "known_error": "It failed its check, and can read far too low. For 17 films of silicon nitride, silicon and carbon at room temperature, it gave a median 0.7 of the measured value, and 0.4 to 1.0 for eight in ten. It told them apart no better than one constant does. Hydrogenated silicon came out at a third of the measured value, and a bulk diamond-like carbon at under a tenth. Three carbon films read 0.8 to 1.5 at room temperature, and 0.4 to 0.9 at 100 K.", "numerical_tests": "In tests on ten networks' cells, more k-points moved the value at 300 K by 1% or less, and the Born charges' forces by up to 3%. Twice the atoms raised silicon's by 11%. VASP's force constants, with our own sum, agreed within about 1% in one cell.", "cautions": ["Some of these results are doubtful; see the notes after them."], "at_300_k_w_per_m_k": 1.22, "its_standard_error_over_the_cells": 0.02, "by_cell_at_300_k_w_per_m_k": {"1": 1.2, "2": 1.15, "3": 1.27, "4": 1.2, "5": 1.26}, "thermal_diffusivity_at_300_k_mm2_per_s": 0.571, "by_temperature_w_per_m_k": {"100 K": 0.406, "150 K": 0.672, "200 K": 0.895, "250 K": 1.07, "300 K": 1.22, "400 K": 1.42, "500 K": 1.54, "600 K": 1.63}, "notes_on_the_results": {"cautions": ["In every cell, halving or doubling the Gaussian changes the value at 100 K by 18 to 27%."]}}, "minimum_thermal_conductivity": {"method": "Cahill and Pohl's formula, for comparison, with the speeds of sound from Voigt's averages of VASP's r²SCAN+rVV10 elastic constants. For those a learned potential proposed how the ions follow a strain.", "known_error": "For 17 films, the value at 300 K was a median 0.75 of the measured one, and 0.55 to 1.5 for eight in ten. It told them apart no better than one constant does.", "longitudinal_and_transverse_speeds_km_per_s": [11.7, 6.71], "at_300_k_w_per_m_k": 1.9, "at_high_temperature_w_per_m_k": 3.7}, "thermodynamics": {"method": "Our harmonic sums over the same r²SCAN+rVV10 modes of our DFT code, at constant volume.", "known_error": "They weren't checked against measurements. They leave out anharmonicity, expansion, the glass transition and the configurational entropy.", "heat_capacity_j_per_g_k": {"100 K": 0.144, "150 K": 0.298, "200 K": 0.459, "250 K": 0.616, "300 K": 0.764, "400 K": 1.02, "500 K": 1.21, "600 K": 1.36}, "vibrational_entropy_at_300_k_j_per_k_and_mole_of_atoms": 6.21, "zero_point_energy_mev_per_atom": 177.0}, "vibrations": {"method": "Our sums over the same harmonic r²SCAN+rVV10 modes and Allen–Feldman diffusivities of our DFT code, with the cells pooled. A participation ratio is 1 where all atoms share a mode's energy equally.", "known_error": "They weren't checked against measurements. In four cells of various glasses, VASP's wavenumbers agreed within about 5 cm⁻¹ (root mean square). So small a cell describes the lowest band poorly, and overstates a localised mode's participation ratio.", "columns": ["per cent of the modes", "their mean diffusivity in mm²/s", "per cent of the conductivity at 300 K", "their mean participation ratio at Γ", "per cent of the infrared intensity at Γ, by the Born charges of cell 5"], "by_wavenumber_per_cm": {"0 to 200": [3.8, 1.477, 24.5, 0.21, 1.6], "200 to 400": [14.7, 0.683, 39.0, 0.28, 8.1], "400 to 600": [14.8, 0.489, 21.2, 0.37, 14.8], "600 to 800": [14.9, 0.347, 10.2, 0.36, 18.3], "800 to 1000": [13.1, 0.23, 3.7, 0.26, 19.7], "1000 to 1200": [13.8, 0.12, 1.2, 0.21, 11.9], "1200 to 1400": [11.7, 0.063, 0.3, 0.12, 5.3], "1400 to 1600": [5.2, 0.026, 0.0, 0.07, 11.6], "1600 to 1800": [1.2, 0.009, 0.0, 0.04, 2.5], "1800 to 2000": [0.1, 0.0, 0.0, 0.01, 0.0], "2000 to 2200": [0.3, 0.0, 0.0, 0.01, 0.0], "2200 to 2400": [0.1, 0.0, 0.0, 0.01, 0.0], "2600 to 2800": [0.3, 0.0, 0.0, 0.01, 0.3], "2800 to 3000": [1.5, 0.001, 0.0, 0.01, 0.8], "3000 to 3200": [3.7, 0.002, 0.0, 0.01, 4.4], "3200 to 3400": [0.9, 0.001, 0.0, 0.01, 0.7]}}, "notes_on_the_results": {"remarks": ["1 of the 6 melts ended with crystallites or stacked layers, and is left out."]}, "run_times": ["r²SCAN+rVV10 relaxation, perturbation theory and Allen–Feldman sums in our DFT code, 4 runs (113 to 116 atoms): 356 to 479 s each on 16 vCPUs (AMD EPYC).", "r²SCAN+rVV10 relaxation, perturbation theory with a field and Allen–Feldman sums in our DFT code (113 atoms): 444 s on 16 vCPUs (AMD EPYC)."]}